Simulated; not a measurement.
{"formula": "V12Sn3Ge", "space_group": "Pmmm", "property": "electric field gradients and quadrupole couplings", "method": {"name": "r²SCAN", "program": "dft", "known_error": "In our tests on 74 crystals, none a known magnet or with a U, 83 quadrupole couplings lay typically 10% from the measured ones, but small ones can be far off, and in four salts with nearly degenerate d orbitals Fe's Mössbauer splittings were mostly 1.6 to 3 times too large."}, "notes": ["The gradients are for atoms at rest. Vzz is the tensor's principal value of largest size. A coupling is the size of eQVzz/h, for the isotope's tabulated quadrupole moment Q (Stone, IAEA, INDC(NDS)-0833, 2021). A site's number counts its element's sites in the structure's order.", "Spin–orbit coupling is left out, which can move the gradients at and beside Sn. In our tests it moved some heavy elements' by next to nothing, and Bi's in Bi₂Se₃ by over half.", "The gradients are those of the magnetic state, whose order, uneven filling of the orbitals or slight distortion can give a site a gradient or an asymmetry that the structure's symmetry forbids. Where it makes a site's atoms differ, the largest is given. An NQR line leaves out the hyperfine field of that order, which would split it.", "The remaining notes are on the crystal's structure and ground state.", "r²SCAN can give a metal moments that are too large, or that the real one lacks, and can choose the wrong order."], "caution": "Some of these results are doubtful; see the notes after them.", "structure": {"cell": {"a": 4.913, "b": 4.919, "c": 9.853}, "sites": [["V", "2i", 0.2476, 0, 0], ["V", "2j", 0.2679, 0, 0.5], ["V", "2r", 0, 0.5, 0.1264], ["V", "2r", 0, 0.5, 0.3792], ["V", "4v", 0.5, 0.2553, 0.2642], ["Sn", "1f", 0.5, 0.5, 0], ["Sn", "2q", 0, 0, 0.2536], ["Ge", "1h", 0.5, 0.5, 0.5]], "relaxed_in": "r²SCAN", "starting_structure": "a calculated one from the Alexandria database"}, "values": {"sites": {"V1": {"Vzz_1e21_V_per_m2": 1.12, "asymmetry": 0.92, "Vzz_axis": "at 80° to its shortest bond (to V)", "isotope": "51V", "quadrupole_coupling_size_MHz": 1.41, "highest_NQR_line_MHz": 0.274}, "V2": {"Vzz_1e21_V_per_m2": -1.08, "asymmetry": 0.64, "Vzz_axis": "along c", "isotope": "51V", "quadrupole_coupling_size_MHz": 1.36, "highest_NQR_line_MHz": 0.279}, "V3": {"Vzz_1e21_V_per_m2": -2.24, "asymmetry": 0.11, "Vzz_axis": "towards a neighbouring V", "isotope": "51V", "quadrupole_coupling_size_MHz": 2.81, "highest_NQR_line_MHz": 0.602}, "V4": {"Vzz_1e21_V_per_m2": 0.53, "asymmetry": 0.73, "Vzz_axis": "along b", "isotope": "51V", "quadrupole_coupling_size_MHz": 0.663, "highest_NQR_line_MHz": 0.134}, "V5": {"Vzz_1e21_V_per_m2": -1.57, "asymmetry": 0.86, "Vzz_axis": "along b (towards a neighbouring V)", "isotope": "51V", "quadrupole_coupling_size_MHz": 1.97, "highest_NQR_line_MHz": 0.389}, "Sn1": {"Vzz_1e21_V_per_m2": 5.53, "asymmetry": 0.46}, "Sn2": {"Vzz_1e21_V_per_m2": 1.42, "asymmetry": 0.79}, "Ge": {"Vzz_1e21_V_per_m2": -3.85, "asymmetry": 0.47, "isotope": "73Ge", "quadrupole_coupling_size_MHz": 18.2, "highest_NQR_line_MHz": 2.98}}}, "ground_state": {"method": "r²SCAN", "program": "dft", "energy_above_hull_meV_per_atom": 33, "magnetic_order": "antiferromagnetic"}, "notes_on_the_results": {"notes": ["By Löwdin's projections, V1's d orbitals hold 4.01 electrons, and dxy + dx²−y² − (dxz + dyz)/2 − dz² is +0.11, with z along the axis of Vzz; V3's d orbitals hold 4.00 electrons, and dxy + dx²−y² − (dxz + dyz)/2 − dz² is −0.18, with z along the axis of Vzz; V5's d orbitals hold 4.03 electrons, and dxy + dx²−y² − (dxz + dyz)/2 − dz² is −0.15, with z along the axis of Vzz. These counts move charge from anions to cations, so they compare only between sites with like neighbours, and to about 0.03 electron. A positive imbalance makes Vzz more positive, but uneven p orbitals, which aren't counted, often outweigh it.", "At Sn1, Sn2 and Ge, a coarser mesh of k-points may change the gradient by up to a quarter, or by 0.04 × 10²¹ V/m² where it is small.", "Where the asymmetry is near 1, Vzz's sign and axis say little.", "The remaining notes are on the crystal's structure and ground state.", "In its magnetic order, a distortion strains the crystal by up to 0.3% and shifts atoms by up to 0.08 Å, which is averaged out in the structure that is given."]}, "run_times": {"this_property": ["r²SCAN single point with electric field gradients, 2 runs (16 atoms, spin-polarised): 3.7 min (360 k-points) and 9.6 min (800 k-points) on 16 vCPUs (AMD EPYC).", "r²SCAN single point (16 atoms, 384 k-points, spin-polarised): 4.8 min on 16 vCPUs (AMD EPYC).", "Together these used 4.8 vCPU-hours."]}}